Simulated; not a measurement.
{"formula": "Sc3Ni2Si3", "space_group": "Cmcm", "property": "shifts of the vibrations at Γ with pressure", "method": {"name": "harmonic modes at Γ, from force constants by perturbation theory in r²SCAN, in cells with 2% less and more volume, with the shape and atoms relaxed", "program": "The DFT code, with our own scripts for the modes and their slopes", "known_error": "In our only test on a metal, Sb, the slope was nearly twice the measured one, while in 14 insulators without moments, half of 62 measured slopes, all under 10 cm⁻¹ per GPa, were met within 0.4."}, "notes": ["A Grüneisen parameter is −d ln ν/d ln V, and a slope is that times the frequency over the bulk modulus, both at zero pressure and 0 K.", "In our tests, two codes' Grüneisen parameters differed by up to 0.15 for lines above 170 cm⁻¹, and mostly by up to 0.4 for those from 90 to 150, and none under 90 was compared. For a line near 90 cm⁻¹ that pressure softens fast, they were −5.9 and −4.4.", "In our tests on 20 non-magnetic metals in r²SCAN, 1.5 times the k-points along each axis changed the highest line's Grüneisen parameter by 3% or less in 18, and by 10 and 14% in the other two.", "The k-points can move a metal's low modes far: in our tests a denser mesh raised one by half in one metal, and made a large imaginary one real in another."], "caution": "Some of these results are doubtful; see the notes after them.", "values": {"highest_mode_slope_cm-1_per_GPa": 4.2, "highest_mode_gruneisen_parameter": 1.39, "least_gruneisen_parameter_of_modes_from_50_cm-1": 0.7, "modes": [{"frequency_cm-1": 88, "symmetry": "B3g", "allowed_in": "Raman", "gruneisen_parameter": 0.8, "slope_cm-1_per_GPa": 0.5, "kinetic_energy_and_motion": "Ni 84%"}, {"frequency_cm-1": 93, "symmetry": "B1u", "allowed_in": "infrared", "gruneisen_parameter": 0.7, "slope_cm-1_per_GPa": 0.5, "kinetic_energy_and_motion": "Ni 55%, Sc 25%, Si 20%"}, {"frequency_cm-1": 94, "symmetry": "Au", "allowed_in": "neither Raman nor infrared", "gruneisen_parameter": 1.7, "slope_cm-1_per_GPa": 1.2, "kinetic_energy_and_motion": "Ni 58%, Si 24%, Sc 19%"}, {"frequency_cm-1": 106, "symmetry": "Ag", "allowed_in": "Raman", "gruneisen_parameter": 1.4, "slope_cm-1_per_GPa": 1.2, "kinetic_energy_and_motion": "Sc 44%, Ni 42%"}, {"frequency_cm-1": 109, "symmetry": "B1g", "allowed_in": "Raman", "gruneisen_parameter": 1.2, "slope_cm-1_per_GPa": 1.0, "kinetic_energy_and_motion": "Sc 47%, Ni 37%, Si 16%"}, {"frequency_cm-1": 140, "symmetry": "B2g", "allowed_in": "Raman", "gruneisen_parameter": 1.2, "slope_cm-1_per_GPa": 1.3, "kinetic_energy_and_motion": "Ni 82%, Si 18%"}, {"frequency_cm-1": 143, "symmetry": "Ag", "allowed_in": "Raman", "gruneisen_parameter": 0.9, "slope_cm-1_per_GPa": 1.0, "kinetic_energy_and_motion": "Ni 66%, Si 20%"}, {"frequency_cm-1": 147, "symmetry": "B2u", "allowed_in": "infrared", "gruneisen_parameter": 1.8, "slope_cm-1_per_GPa": 2.1, "kinetic_energy_and_motion": "Ni 78%, Sc 15%"}, {"frequency_cm-1": 156, "symmetry": "B1g", "allowed_in": "Raman", "gruneisen_parameter": 1.7, "slope_cm-1_per_GPa": 2.0, "kinetic_energy_and_motion": "Ni 44%, Sc 36%, Si 19%"}, {"frequency_cm-1": 162, "symmetry": "B3u", "allowed_in": "infrared", "gruneisen_parameter": 1.8, "slope_cm-1_per_GPa": 2.2, "kinetic_energy_and_motion": "Sc 59%, Ni 27%"}, {"frequency_cm-1": 163, "symmetry": "B3g", "allowed_in": "Raman", "gruneisen_parameter": 1.4, "slope_cm-1_per_GPa": 1.8, "kinetic_energy_and_motion": "Sc 58%, Ni 31%"}, {"frequency_cm-1": 177, "symmetry": "B3g", "allowed_in": "Raman", "gruneisen_parameter": 1.49, "slope_cm-1_per_GPa": 2.0, "kinetic_energy_and_motion": "Ni 40%, Sc 38%, Si 21%"}, {"frequency_cm-1": 180, "symmetry": "B1u", "allowed_in": "infrared", "gruneisen_parameter": 2.49, "slope_cm-1_per_GPa": 3.5, "kinetic_energy_and_motion": "Ni 47%, Sc 34%, Si 19%; stretches Ni–Si"}, {"frequency_cm-1": 182, "symmetry": "B2u", "allowed_in": "infrared", "gruneisen_parameter": 1.36, "slope_cm-1_per_GPa": 1.9, "kinetic_energy_and_motion": "Sc 67%, Si 18%"}, {"frequency_cm-1": 193, "symmetry": "Ag", "allowed_in": "Raman", "gruneisen_parameter": 1.2, "slope_cm-1_per_GPa": 1.8, "kinetic_energy_and_motion": "Sc 72%, Si 20%"}, {"frequency_cm-1": 202, "symmetry": "B2u", "allowed_in": "infrared", "gruneisen_parameter": 1.83, "slope_cm-1_per_GPa": 2.9, "kinetic_energy_and_motion": "Sc 54%, Si 31%"}, {"frequency_cm-1": 207, "symmetry": "B1u", "allowed_in": "infrared", "gruneisen_parameter": 1.8, "slope_cm-1_per_GPa": 2.9, "kinetic_energy_and_motion": "Sc 59%, Ni 26%, Si 15%"}, {"frequency_cm-1": 208, "symmetry": "Ag", "allowed_in": "Raman", "gruneisen_parameter": 1.66, "slope_cm-1_per_GPa": 2.7, "kinetic_energy_and_motion": "Ni 63%, Sc 33%"}, {"frequency_cm-1": 213, "symmetry": "B1g", "allowed_in": "Raman", "gruneisen_parameter": 1.67, "slope_cm-1_per_GPa": 2.8, "kinetic_energy_and_motion": "Sc 95%"}, {"frequency_cm-1": 217, "symmetry": "B3u", "allowed_in": "infrared", "gruneisen_parameter": 1.64, "slope_cm-1_per_GPa": 2.8, "kinetic_energy_and_motion": "Sc 77%, Ni 20%"}, {"frequency_cm-1": 218, "symmetry": "B3g", "allowed_in": "Raman", "gruneisen_parameter": 1.58, "slope_cm-1_per_GPa": 2.7, "kinetic_energy_and_motion": "Sc 76%, Si 17%"}, {"frequency_cm-1": 223, "symmetry": "B2g", "allowed_in": "Raman", "gruneisen_parameter": 1.99, "slope_cm-1_per_GPa": 3.4, "kinetic_energy_and_motion": "Sc 98%"}, {"frequency_cm-1": 223, "symmetry": "B2u", "allowed_in": "infrared", "gruneisen_parameter": 1.91, "slope_cm-1_per_GPa": 3.3, "kinetic_energy_and_motion": "Sc 62%, Ni 34%"}, {"frequency_cm-1": 224, "symmetry": "B1u", "allowed_in": "infrared", "gruneisen_parameter": 1.45, "slope_cm-1_per_GPa": 2.5, "kinetic_energy_and_motion": "Sc 87%"}, {"frequency_cm-1": 228, "symmetry": "Au", "allowed_in": "neither Raman nor infrared", "gruneisen_parameter": 1.92, "slope_cm-1_per_GPa": 3.4, "kinetic_energy_and_motion": "Sc 76%, Ni 24%"}, {"frequency_cm-1": 228, "symmetry": "B3g", "allowed_in": "Raman", "gruneisen_parameter": 1.51, "slope_cm-1_per_GPa": 2.7, "kinetic_energy_and_motion": "Sc 75%, Ni 19%"}, {"frequency_cm-1": 251, "symmetry": "B1u", "allowed_in": "infrared", "gruneisen_parameter": 1.85, "slope_cm-1_per_GPa": 3.6, "kinetic_energy_and_motion": "Si 63%, Sc 19%, Ni 17%; stretches Ni–Si"}, {"frequency_cm-1": 252, "symmetry": "Ag", "allowed_in": "Raman", "gruneisen_parameter": 1.69, "slope_cm-1_per_GPa": 3.3, "kinetic_energy_and_motion": "Sc 94%"}, {"frequency_cm-1": 254, "symmetry": "B2u", "allowed_in": "infrared", "gruneisen_parameter": 1.85, "slope_cm-1_per_GPa": 3.6, "kinetic_energy_and_motion": "Si 57%, Sc 30%; stretches Ni–Si"}, {"frequency_cm-1": 290, "symmetry": "Ag", "allowed_in": "Raman", "gruneisen_parameter": 2.04, "slope_cm-1_per_GPa": 4.6, "kinetic_energy_and_motion": "Si 73%, Sc 16%; stretches Ni–Si"}, {"frequency_cm-1": 294, "symmetry": "B3g", "allowed_in": "Raman", "gruneisen_parameter": 2.13, "slope_cm-1_per_GPa": 4.8, "kinetic_energy_and_motion": "Si 68%, Sc 23%; stretches Ni–Si"}, {"frequency_cm-1": 313, "symmetry": "B2u", "allowed_in": "infrared", "gruneisen_parameter": 1.22, "slope_cm-1_per_GPa": 3.0, "kinetic_energy_and_motion": "Si 83%"}, {"frequency_cm-1": 327, "symmetry": "B2u", "allowed_in": "infrared", "gruneisen_parameter": 1.7, "slope_cm-1_per_GPa": 4.3, "kinetic_energy_and_motion": "Si 73%, Sc 23%"}, {"frequency_cm-1": 328, "symmetry": "Ag", "allowed_in": "Raman", "gruneisen_parameter": 1.69, "slope_cm-1_per_GPa": 4.3, "kinetic_energy_and_motion": "Si 74%, Sc 22%"}, {"frequency_cm-1": 329, "symmetry": "B3u", "allowed_in": "infrared", "gruneisen_parameter": 1.54, "slope_cm-1_per_GPa": 3.9, "kinetic_energy_and_motion": "Si 82%, Sc 17%"}, {"frequency_cm-1": 333, "symmetry": "B1g", "allowed_in": "Raman", "gruneisen_parameter": 1.56, "slope_cm-1_per_GPa": 4.0, "kinetic_energy_and_motion": "Si 80%, Sc 20%"}, {"frequency_cm-1": 335, "symmetry": "B1u", "allowed_in": "infrared", "gruneisen_parameter": 1.43, "slope_cm-1_per_GPa": 3.7, "kinetic_energy_and_motion": "Si 71%, Sc 26%"}, {"frequency_cm-1": 340, "symmetry": "B1u", "allowed_in": "infrared", "gruneisen_parameter": 1.78, "slope_cm-1_per_GPa": 4.7, "kinetic_energy_and_motion": "Si 81%; stretches Ni–Si"}, {"frequency_cm-1": 345, "symmetry": "B3g", "allowed_in": "Raman", "gruneisen_parameter": 1.79, "slope_cm-1_per_GPa": 4.8, "kinetic_energy_and_motion": "Si 77%; stretches Ni–Si"}, {"frequency_cm-1": 360, "symmetry": "Ag", "allowed_in": "Raman", "gruneisen_parameter": 1.83, "slope_cm-1_per_GPa": 5.1, "kinetic_energy_and_motion": "Si 93%"}, {"frequency_cm-1": 373, "symmetry": "B3u", "allowed_in": "infrared", "gruneisen_parameter": 1.56, "slope_cm-1_per_GPa": 4.5, "kinetic_energy_and_motion": "Si 76%, Ni 18%; stretches Ni–Si"}, {"frequency_cm-1": 374, "symmetry": "Au", "allowed_in": "neither Raman nor infrared", "gruneisen_parameter": 1.54, "slope_cm-1_per_GPa": 4.5, "kinetic_energy_and_motion": "Si 76%, Ni 18%; stretches Ni–Si"}, {"frequency_cm-1": 375, "symmetry": "B3g", "allowed_in": "Raman", "gruneisen_parameter": 1.77, "slope_cm-1_per_GPa": 5.1, "kinetic_energy_and_motion": "Si 86%"}, {"frequency_cm-1": 390, "symmetry": "B1g", "allowed_in": "Raman", "gruneisen_parameter": 1.39, "slope_cm-1_per_GPa": 4.2, "kinetic_energy_and_motion": "Si 81%, Ni 17%; stretches Ni–Si"}, {"frequency_cm-1": 390, "symmetry": "B2g", "allowed_in": "Raman", "gruneisen_parameter": 1.39, "slope_cm-1_per_GPa": 4.2, "kinetic_energy_and_motion": "Si 81%, Ni 18%; stretches Ni–Si"}], "bulk_modulus_GPa": 129, "percent_change_of_axes_for_1_percent_of_volume": {"a": 0.29, "b": 0.36, "c": 0.35}}, "structure": {"cell": {"a": 3.967, "b": 9.63, "c": 13.076}, "sites": [["Sc", "4c", 0, 0.1379, 0.25], ["Sc", "8f", 0, 0.4159, 0.111], ["Ni", "8f", 0, 0.2926, 0.5963], ["Si", "4c", 0, 0.8387, 0.25], ["Si", "8f", 0, 0.1175, 0.0389]], "relaxed_in": "r²SCAN", "starting_structure": "a measured one from the Crystallography Open Database"}, "ground_state": {"method": "r²SCAN", "program": "dft", "energy_above_hull_meV_per_atom": 0, "magnetic_order": "none"}, "notes_on_the_results": {"notes": ["If it's really a metal, free electrons largely hide the infrared lines.", "A separate calculation of its harmonic spectrum, by frozen waves, found no imaginary mode at its own wavevectors."]}, "run_times": {"this_property": ["r²SCAN relaxation in a fixed cell, 4 runs (16 atoms, 450 k-points): from 87 s (4 steps) to 3.5 min (5 steps) on 4 vCPUs, summing to 10 min.", "r²SCAN relaxation in a fixed cell, 2 runs (16 atoms, 450 k-points): 24 s (2 steps) and 26 s (3 steps) on 16 vCPUs (AMD EPYC).", "r²SCAN DFPT Γ-point phonons with their ground state, 3 runs (16 atoms, 450 k-points): 49 to 62 min each on 16 vCPUs (AMD EPYC), summing to 2.8 h.", "Together these used 45 vCPU-hours."]}}